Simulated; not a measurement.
{"formula": "PbFe2(SeO3)4", "space_group": "P1", "property": "electric field gradients and quadrupole couplings", "method": {"name": "r²SCAN+U (U = 2.5 eV on Fe)", "program": "dft", "known_error": "In our tests on 74 crystals, none a known magnet or with a U, 83 quadrupole couplings lay typically 10% from the measured ones, but small ones can be far off, and in four salts with nearly degenerate d orbitals Fe's Mössbauer splittings were mostly 1.6 to 3 times too large."}, "notes": ["The gradients are for atoms at rest. Vzz is the tensor's principal value of largest size. A coupling is the size of eQVzz/h, for the isotope's tabulated quadrupole moment Q (Stone, IAEA, INDC(NDS)-0833, 2021). A site's number counts its element's sites in the structure's order.", "Spin–orbit coupling is left out, which can move the gradients at and beside Pb. In our tests it moved some heavy elements' by next to nothing, and Bi's in Bi₂Se₃ by over half.", "We haven't compared a gradient at Pb with measurement, so the known error doesn't cover it.", "The gradients are those of the magnetic state, whose order, uneven filling of the orbitals or slight distortion can give a site a gradient or an asymmetry that the structure's symmetry forbids. Where it makes a site's atoms differ, the largest is given. An NQR line leaves out the hyperfine field of that order, which would split it.", "The remaining notes are on the crystal's structure and ground state.", "In our tests on oxides, the gap in r²SCAN with a U missed measured ones by 0.5 eV on average, and was about as often too wide as too narrow.", "r²SCAN+U can choose the wrong magnetic order, or give one to a crystal that really has none."], "structure": {"cell": {"a": 5.252, "b": 6.793, "c": 7.711, "alpha": 94.08, "beta": 91.42, "gamma": 95.36}, "sites": [["Pb", "1a", -0.0318, 0.0023, 0.0056], ["Fe", "1a", 0.053, 0.9929, 0.4888], ["Fe", "1a", 0.5475, 0.4928, 0.9842], ["Se", "1a", 0.0377, 0.4423, 0.7304], ["Se", "1a", 0.0651, 0.5437, 0.2424], ["Se", "1a", 0.5349, 0.7897, 0.6592], ["Se", "1a", 0.5612, 0.1928, 0.3129], ["O", "1a", 0.0399, 0.7037, 0.417], ["O", "1a", 0.0621, 0.2828, 0.5543], ["O", "1a", 0.2061, 0.3423, 0.8929], ["O", "1a", 0.2655, 0.0672, 0.2793], ["O", "1a", 0.3579, 0.9826, 0.6422], ["O", "1a", 0.3768, 0.5958, 0.1938], ["O", "1a", 0.4909, 0.7483, 0.874], ["O", "1a", 0.6255, 0.2419, 0.1013], ["O", "1a", 0.7291, 0.3814, 0.7827], ["O", "1a", 0.7506, 0.0033, 0.3208], ["O", "1a", 0.834, 0.9153, 0.6874], ["O", "1a", 0.8966, 0.6455, 0.0795]], "relaxed_in": "r²SCAN+U (U = 2.5 eV on Fe)", "starting_structure": "a calculated one from the Materials Project"}, "values": {"sites": {"Pb": {"Vzz_1e21_V_per_m2": 13.0, "asymmetry": 0.32}, "Fe1": {"Vzz_1e21_V_per_m2": 1.06, "asymmetry": 0.29}, "Fe2": {"Vzz_1e21_V_per_m2": -3.97, "asymmetry": 0.62}, "Se1": {"Vzz_1e21_V_per_m2": -35.3, "asymmetry": 0.1}, "Se2": {"Vzz_1e21_V_per_m2": -35.6, "asymmetry": 0.14}, "Se3": {"Vzz_1e21_V_per_m2": -34.5, "asymmetry": 0.12}, "Se4": {"Vzz_1e21_V_per_m2": -35.0, "asymmetry": 0.08}, "O1": {"Vzz_1e21_V_per_m2": 14.5, "asymmetry": 0.1, "Vzz_axis": "towards a neighbouring Se", "isotope": "17O", "quadrupole_coupling_size_MHz": 8.99, "highest_NQR_line_MHz": 2.69}, "O2": {"Vzz_1e21_V_per_m2": 14.4, "asymmetry": 0.09, "Vzz_axis": "towards a neighbouring Se", "isotope": "17O", "quadrupole_coupling_size_MHz": 8.91, "highest_NQR_line_MHz": 2.67}, "O3": {"Vzz_1e21_V_per_m2": 12.9, "asymmetry": 0.5, "Vzz_axis": "towards a neighbouring Se", "isotope": "17O", "quadrupole_coupling_size_MHz": 8.0, "highest_NQR_line_MHz": 2.3}, "O4": {"Vzz_1e21_V_per_m2": 13.6, "asymmetry": 0.43, "Vzz_axis": "towards a neighbouring Se", "isotope": "17O", "quadrupole_coupling_size_MHz": 8.44, "highest_NQR_line_MHz": 2.45}, "O5": {"Vzz_1e21_V_per_m2": 13.9, "asymmetry": 0.05, "Vzz_axis": "towards a neighbouring Se", "isotope": "17O", "quadrupole_coupling_size_MHz": 8.58, "highest_NQR_line_MHz": 2.57}, "O6": {"Vzz_1e21_V_per_m2": 13.8, "asymmetry": 0.17, "Vzz_axis": "towards a neighbouring Se", "isotope": "17O", "quadrupole_coupling_size_MHz": 8.57, "highest_NQR_line_MHz": 2.56}, "O7": {"Vzz_1e21_V_per_m2": 13.5, "asymmetry": 0.18, "Vzz_axis": "towards a neighbouring Se", "isotope": "17O", "quadrupole_coupling_size_MHz": 8.36, "highest_NQR_line_MHz": 2.49}, "O8": {"Vzz_1e21_V_per_m2": 13.4, "asymmetry": 0.38, "Vzz_axis": "towards a neighbouring Se", "isotope": "17O", "quadrupole_coupling_size_MHz": 8.3, "highest_NQR_line_MHz": 2.42}, "O9": {"Vzz_1e21_V_per_m2": 13.9, "asymmetry": 0.12, "Vzz_axis": "towards a neighbouring Se", "isotope": "17O", "quadrupole_coupling_size_MHz": 8.58, "highest_NQR_line_MHz": 2.57}, "O10": {"Vzz_1e21_V_per_m2": 13.7, "asymmetry": 0.19, "Vzz_axis": "towards a neighbouring Se", "isotope": "17O", "quadrupole_coupling_size_MHz": 8.46, "highest_NQR_line_MHz": 2.52}, "O11": {"Vzz_1e21_V_per_m2": 13.3, "asymmetry": 0.47, "Vzz_axis": "towards a neighbouring Se", "isotope": "17O", "quadrupole_coupling_size_MHz": 8.24, "highest_NQR_line_MHz": 2.38}, "O12": {"Vzz_1e21_V_per_m2": 13.0, "asymmetry": 0.48, "Vzz_axis": "towards a neighbouring Se", "isotope": "17O", "quadrupole_coupling_size_MHz": 8.04, "highest_NQR_line_MHz": 2.31}}}, "ground_state": {"method": "r²SCAN+U", "program": "dft", "energy_above_hull_meV_per_atom": 0, "magnetic_order": "antiferromagnetic"}, "notes_on_the_results": {"notes": ["By Löwdin's projections, O1's p orbital along the axis of Vzz holds 1.42 electrons, and the two across it 1.81 each on average; O2's p orbital along the axis of Vzz holds 1.42 electrons, and the two across it 1.81 each on average; O9's p orbital along the axis of Vzz holds 1.42 electrons, and the two across it 1.80 each on average. These counts move charge from anions to cations, so they compare only between sites with like neighbours, and to about 0.03 electron. In our tests such counts followed large changes of a gradient, but not always those of about 10%."]}, "run_times": {"this_property": ["r²SCAN+U single point with electric field gradients (38 atoms, 80 k-points, spin-polarised): 3.9 min on 16 vCPUs (Intel Xeon).", "r²SCAN+U single point (38 atoms, 80 k-points, spin-polarised): 7.3 min on 16 vCPUs (Intel Xeon).", "Together these used 3.0 vCPU-hours."]}}